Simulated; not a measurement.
{"material": "amorphous In₂O₃", "defect": "holes trapped by the film itself, singly and as a closed-shell pair", "method": "These results are calculated by density functional theory, in the hybrid HSE06 unless a key names another functional. The film is modelled by 6 periodic cells, with no surface, which were chosen from 8 for a low energy and a wide gap. First the learned potential PET-MAD-S 1.6 quenched them from the melt at about 60 K/ps, with springs to keep hot anions from pairing. r²SCAN then aged each by keeping whichever of over 100 local disturbances lowered it, and r²SCAN+rVV10 relaxed it to zero stress. Plain r²SCAN then relaxed its atoms once more. Each site is one cell, with the deepest trap that was found in it at each charge. A pair can lie elsewhere than a single carrier, or switch several bonds, so U needn't be one trap's. Our plane-wave PAW DFT code relaxed each charge at fixed volume and spin, first in r²SCAN (500 eV) from distorted starts and from the neighbouring charges' structures, and then in HSE06 (450 eV) from the best of those, at the k-point (¼, ¼, ¼), with Γ too for the band edges. Spin–orbit coupling and zero-point motion are left out. Charged cells have Kumagai and Oba's correction, and vertical levels that of Gake et al., both in our own code, with the film's dielectric constants from perturbation theory in r²SCAN, at Γ in one to three of its cells.", "known_error": "In our tests, mostly on vacancies, H and main-group guests in oxides and nitrides, a site's thermodynamic level in HSE06 moved by 0.05 eV in VASP at the same structures (root mean square), by 0.2 in a cell four times as large, and by 0.2 with 60% more starts, which moved a mean of six sites by 0.1. Most hardly moved, and a few by 1 eV or more. Those starts moved HSE06's vertical levels by 0.4 eV, and formation energies in both HSE06 and r²SCAN by 0.2, apart from two sites in Si₃N₄. Where we compared them, HSE06's gaps of such cells lay from about 1.5 eV under measured ones (SiO₂ and AlN) to about 1 over (Nb₂O₅), so whether a level near an edge is in a real film's gap isn't settled.", "check_against_measurements": "In HSE06, eleven vertical levels in amorphous oxides were 0.9 eV from measured absorption, photoemission and detrapping energies (root mean square), which misses our bar of 0.6, though an absorption also has the attraction that these leave out. The error in a change was 1.2 eV, against 2.1 for predicting none. HSE06's thermodynamic levels in two silicate glasses failed against redox potentials in melts: under 80% of pairs were in order, and changes were worse than predicting none. A melt compensates each charge and these cells don't, and the errors follow the defect's charge, by about 1 eV for each unit.", "definitions": "A level is the Fermi level at which two relaxed charges are equal in energy, whatever barrier lies between them. A vertical level keeps the atoms of its first charge, and has no attraction between electron and hole. Each method's edges are its own highest filled and lowest empty levels of the same cell with nothing added. They can be tail states, and they and the film's own traps can lie on the miscoordinated atoms that a fast quench leaves. U is the level at which a charge gains an electron less that at which it loses one. A carrier counts as spread if under about half of it lies in a sphere of 15 atoms' volume. So small a cell can't hold a shallow, hydrogen-like state. A state with no unpaired electron is spin-restricted. Each method has its own state of each charge, which is the lowest that it found, except that one with a spread carrier has to be 0.7 eV lower to count. Charges that weren't tried can be lower, as the film itself can trap further carriers. A bond is any contact within 0.45 Å of the covalent radii's sum that no third atom bridges at over 80°. An atom's spin or share is that in its Voronoi cell.", "charges_tried": ["+2", "+1", "0"], "site": "5 of 6", "the_host_cells_atoms_by_number_of_bonds_in_r2scan": {"In": {"4": 1, "5": 16, "6": 25}, "O": {"3": 18, "4": 45}}, "structure_before_relaxing_made_from_the_r2scan_host": {"lattice_angstrom": [[11.082, 0.088, -0.515], [0.084, 11.219, 0.023], [-0.516, 0.017, 11.372]], "positions_angstrom": {"In1": [3.21, 7.1, 1.6], "In2": [7.76, 7.06, 2.15], "In3": [7.23, 2.77, 7.62], "In4": [1.59, 1.68, 11.07], "In5": [4.67, 5.06, 7.81], "In6": [4.17, 2.0, 8.85], "In7": [0.44, 5.51, 0.31], "In8": [4.69, 6.57, 4.82], "In9": [-0.03, 9.4, 11.03], "In10": [6.62, 4.74, 10.38], "In11": [10.27, 2.87, 4.94], "In12": [2.03, 4.19, 6.14], "In13": [7.79, 0.8, 4.27], "In14": [5.88, 9.59, 2.87], "In15": [7.46, 8.31, 5.59], "In16": [10.37, 0.81, 7.76], "In17": [8.93, 3.39, 1.87], "In18": [9.41, 5.43, 7.63], "In19": [0.04, 0.72, 2.55], "In20": [10.26, 8.63, 7.57], "In21": [7.61, 4.67, 4.9], "In22": [3.17, 10.27, 1.17], "In23": [5.38, -0.2, 6.3], "In24": [1.41, 6.4, 8.99], "In25": [2.42, 9.97, 8.76], "In26": [5.77, 4.24, 2.2], "In27": [1.27, 4.18, 2.99], "In28": [5.88, 1.47, 0.74], "In29": [9.35, 2.78, 10.25], "In30": [10.54, 6.9, 4.77], "In31": [8.58, 10.85, 1.21], "In32": [5.67, 8.15, 8.27], "In33": [0.11, 8.11, 2.44], "In34": [7.49, 10.87, 8.99], "In35": [2.67, 9.39, 4.57], "In36": [10.71, 10.42, 4.84], "In37": [3.27, 1.39, 3.31], "In38": [5.89, 9.52, -0.27], "In39": [2.15, 0.8, 6.39], "In40": [2.9, 4.56, 11.06], "In41": [8.24, 7.45, 10.25], "In42": [4.92, 3.01, 5.35], "O43": [6.7, 10.21, 4.72], "O44": [1.82, 8.74, 1.4], "O45": [0.97, 8.45, 9.26], "O46": [10.6, 10.17, 0.95], "O47": [9.93, 4.34, 0.31], "O48": [9.5, 8.92, 5.66], "O49": [8.37, 2.82, 3.85], "O50": [9.68, 10.19, 8.94], "O51": [6.86, 9.66, 7.29], "O52": [3.96, 1.11, 5.29], "O53": [8.23, 4.2, 9.09], "O54": [4.55, 5.49, 1.16], "O55": [7.71, 6.32, 0.2], "O56": [0.66, 10.52, 7.33], "O57": [10.6, 7.63, -0.2], "O58": [1.55, 10.74, 10.7], "O59": [6.84, 0.37, 2.34], "O60": [4.86, 2.38, 2.39], "O61": [2.57, 0.8, 8.45], "O62": [7.72, 5.04, 2.74], "O63": [6.73, 0.17, 10.93], "O64": [2.75, 3.33, 4.2], "O65": [5.63, 3.45, 9.09], "O66": [1.21, 6.13, 2.27], "O67": [6.93, 8.95, 9.85], "O68": [3.42, 7.65, 3.67], "O69": [1.97, 0.9, 1.71], "O70": [6.42, 7.64, 3.71], "O71": [8.74, 7.32, 8.28], "O72": [9.57, 11.17, 3.2], "O73": [7.42, 9.04, 1.39], "O74": [0.33, 4.84, 4.98], "O75": [9.01, 3.77, 6.41], "O76": [10.92, 2.77, 2.84], "O77": [11.05, 2.01, 9.34], "O78": [1.33, 0.1, 4.44], "O79": [5.76, 7.34, 6.39], "O80": [4.69, 11.21, 0.14], "O81": [4.67, 8.66, 1.22], "O82": [0.08, 6.66, 7.31], "O83": [2.88, 4.98, 8.99], "O84": [5.43, 4.7, 4.19], "O85": [6.99, 3.3, 0.66], "O86": [9.53, 1.6, 0.71], "O87": [5.79, 12.0, 8.19], "O88": [5.74, 6.25, 9.14], "O89": [3.49, 2.55, 10.79], "O90": [9.59, 0.9, 5.74], "O91": [1.75, 3.68, 0.8], "O92": [9.65, 7.33, 2.91], "O93": [4.15, 9.03, 9.37], "O94": [0.89, 2.47, 6.62], "O95": [6.27, 4.3, 6.54], "O96": [0.7, 8.58, 4.52], "O97": [3.92, 10.51, 3.19], "O98": [3.43, 9.99, 6.46], "O99": [1.84, 6.4, 11.13], "O100": [6.57, 1.68, 5.75], "O101": [8.49, 1.46, 8.64], "O102": [3.35, 5.79, 6.27], "O103": [3.7, 3.16, 7.07], "O104": [-0.19, 5.17, 9.62], "O105": [8.58, 6.38, 5.56]}}, "gap_in_hse06_ev": 2.21, "gap_in_r2scan_ev": 1.24, "levels": [{"charges": "+2/+1", "above_valence_edge_in_hse06_ev": 1.74, "below_conduction_edge_in_hse06_ev": 0.48, "above_valence_edge_in_r2scan_ev": 0.72}, {"charges": "+1/0", "above_valence_edge_in_hse06_ev": 0.52, "below_conduction_edge_in_hse06_ev": 1.69, "above_valence_edge_in_r2scan_ev": -0.06}, {"charges": "+2/0", "above_valence_edge_in_hse06_ev": 1.13, "below_conduction_edge_in_hse06_ev": 1.08, "above_valence_edge_in_r2scan_ev": 0.33}], "vertical_levels": [{"from_charge": "+1", "to_charge": "0", "above_valence_edge_in_hse06_ev": 1.8, "below_conduction_edge_in_hse06_ev": 0.42}], "u_by_charge_in_hse06_ev": {"+1": -1.21}, "states_in_hse06": [{"charge": "+2", "unpaired_electrons": 0, "carriers": "bound", "lowest_of_the_charges_tried_at_fermi_levels": "below 1.13 eV", "correction_included_in_hse06_ev": 0.46, "new_bonds_between_anions": ["O82–O104 at 1.47 Å"], "trapped_pairs": [{"what": "two holes, in a new bond", "mainly_on": [{"atom": "O82", "bonds": "O at 1.47, In at 2.22, In at 2.41, In at 2.47 Å"}, {"atom": "O104", "bonds": "O at 1.47, In at 2.21, In at 2.26 Å"}]}], "other_minima": [{"uncorrected_energy_over_this_in_hse06_ev": 2.61, "unpaired_electrons": 0, "carriers": "some spread over the cell"}], "unpaired_electrons_tried_in_either_method": [0], "starts": {"HSE06": 2, "r²SCAN": 16}, "largest_force_ev_per_angstrom": 0.018, "relaxed_positions_of_atoms_that_moved_over_0.15_angstrom": {"In3": [7.16, 2.63, 7.58], "In7": [0.45, 5.48, 0.55], "In9": [-0.05, 9.39, 11.19], "In12": [1.78, 4.36, 6.89], "In16": [10.47, 1.23, 7.54], "In18": [9.07, 5.34, 7.51], "In19": [0.09, 0.78, 2.69], "In20": [10.15, 8.72, 7.72], "In24": [2.07, 6.94, 9.16], "In25": [2.17, 10.06, 8.7], "In27": [1.35, 4.32, 3.44], "In29": [9.25, 2.64, 10.25], "In32": [5.44, 8.09, 8.21], "In37": [3.41, 1.43, 3.17], "In38": [6.06, 9.54, -0.06], "In39": [2.3, 1.05, 6.28], "In41": [8.3, 7.74, 10.28], "In42": [4.74, 3.11, 5.36], "O45": [0.78, 8.52, 9.42], "O46": [10.68, 10.17, 1.11], "O47": [9.88, 4.33, 0.17], "O50": [9.27, 9.67, 9.45], "O52": [4.06, 1.13, 5.15], "O55": [7.77, 6.43, 0.11], "O56": [0.3, 10.45, 7.56], "O57": [10.63, 7.53, -0.03], "O60": [4.89, 2.42, 2.17], "O64": [2.82, 3.18, 4.19], "O66": [1.33, 6.08, 2.41], "O67": [6.6, 8.88, 9.77], "O71": [8.88, 7.16, 8.39], "O74": [0.36, 4.87, 5.25], "O75": [8.9, 3.63, 6.37], "O77": [11.01, 2.2, 9.28], "O80": [4.76, 11.16, 0.01], "O82": [0.41, 6.84, 7.33], "O83": [2.76, 5.02, 8.9], "O91": [1.67, 3.69, 0.62], "O93": [3.5, 8.46, 8.93], "O94": [0.74, 2.44, 6.76], "O101": [8.53, 1.32, 8.58], "O102": [3.39, 5.59, 6.26], "O103": [3.52, 3.02, 7.12], "O104": [0.18, 5.54, 7.97]}}, {"charge": "+1", "unpaired_electrons": 1, "carriers": "bound", "correction_included_in_hse06_ev": 0.12, "atoms_with_most_spin": [{"atom": "O87", "spin": 0.88, "bonds": "In at 2.19, In at 2.22, In at 2.38 Å"}], "other_minima": [{"uncorrected_energy_over_this_in_hse06_ev": 0.14, "unpaired_electrons": 1}, {"uncorrected_energy_over_this_in_hse06_ev": 0.17, "unpaired_electrons": 1}], "unpaired_electrons_tried_in_either_method": [1], "starts": {"HSE06": 6, "r²SCAN": 8}, "largest_force_ev_per_angstrom": 0.015, "relaxed_positions_of_atoms_that_moved_over_0.15_angstrom": {"In3": [7.38, 2.9, 7.62], "In6": [4.03, 2.16, 8.83], "In23": [5.3, -0.3, 6.21], "O87": [5.56, 11.86, 8.24], "O100": [6.56, 1.58, 5.98]}}, {"charge": "0", "unpaired_electrons": 0, "lowest_of_the_charges_tried_at_fermi_levels": "above 1.13 eV", "unpaired_electrons_tried_in_either_method": [0], "starts": {"HSE06": 2, "r²SCAN": 3}, "largest_force_ev_per_angstrom": 0.024}]}